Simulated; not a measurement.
{"formula": "Ca2VO4Cl", "space_group": "Pbcm", "property": "point defect", "of": {"defect": "O on Cl's site"}, "method": {"name": "r²SCAN supercell at one k-point, searched from several starting structures in PBEsol, corrected for its size, and set against HSE06's band edges", "program": "VASP 6.6.1, with our DFT code for the band edges and the permittivity, and pydefect 0.10.1 for the correction"}, "notes": ["Charges from +3 to −1 were calculated, in a supercell of 64 atoms whose images lie 9.5 Å apart. There, at one mean-value k-point, away from Γ, VASP relaxed 17 defect structures with PBEsol, and then, with r²SCAN, the best at each charge that the defect held. A relaxation stops, often at its first step in the second functional, once it is predicted to gain under 4 meV more in the first or 8 meV in the second, and that gain is counted. One that runs out of steps may have up to 50 meV left. The size correction (after Kumagai and Oba) uses a static permittivity of 8.7 to 11.1 by axis.", "The remaining notes are on the crystal's structure and ground state.", "In our tests on thirteen oxides of pentavalent V, the gap in r²SCAN was from 13% narrower than the measured one to 30% wider, and more often wider."], "caution": "Some of these results are doubtful; see the notes after them.", "structure": {"cell": {"a": 6.291, "b": 7.13, "c": 11.036}, "sites": [["Ca", "4c", 0.1207, 0.25, 0], ["Ca", "4d", 0.3603, 0.528, 0.25], ["V", "4c", 0.6258, 0.25, 0], ["O", "8e", 0.2107, 0.5651, 0.0286], ["O", "8e", 0.464, 0.231, 0.624], ["Cl", "4d", 0.0146, 0.808, 0.25]], "relaxed_in": "r²SCAN", "starting_structure": "a measured one from the Crystallography Open Database"}, "values": {"host_band_gap_eV": 4.93, "stable_charges": [2, 1, 0, -1], "transition_levels": [{"charges": "+2/+1", "above_valence_band_eV": 0.12, "below_conduction_band_eV": 4.81}, {"charges": "+1/0", "above_valence_band_eV": 1.42, "below_conduction_band_eV": 3.51}, {"charges": "0/-1", "above_valence_band_eV": 2.58, "below_conduction_band_eV": 2.35}], "formation_energy_with_fermi_level_at_valence_band_top_eV": {"+2": 0.12, "+1": 0.24, "0": 1.66, "-1": 4.24}, "formation_energy_with_fermi_level_in_mid_gap_eV": 1.66, "growth_for_these_energies": {"favours_the_defect": "most", "chemical_potentials_from_elements_at_0_K_eV": {"O": -1.1, "Cl": -1.62}, "in_equilibrium_with": ["O₂ gas at 1000 K and 1 bar", "solid Ca₅V₃O₁₂Cl from the Materials Project", "solid CaO from the Materials Project"]}, "opposite_growth": {"chemical_potentials_from_elements_at_0_K_eV": {"O": -3.64, "Cl": -2.51}, "in_equilibrium_with": ["solid CaCl₂ from the Materials Project", "solid CaV₂O₄ from the Materials Project"], "adds_to_formation_energy_eV": 1.65}, "unpaired_electrons": {"+2": 1, "+1": 0, "0": 1, "-1": 0}, "capture_of_a_carrier": {"charge_before": -1, "captures": "hole", "zero_phonon_line_eV": 2.58, "relaxation_energy_eV": 1.29, "mean_phonon_energy_meV": 42, "huang_rhys_factor": 30.9, "classical_barrier_to_nonradiative_capture_eV": 0.32, "emission_peak_if_radiative_eV": 1.29, "emission_width_at_300_K_eV": 0.67}}, "ground_state": {"method": "r²SCAN", "program": "our DFT code", "energy_above_hull_meV_per_atom": 0, "magnetic_order": "none"}, "notes_on_the_results": {"notes": ["Aligned by the mean electrostatic potential, HSE06's valence-band top lies 0.56 eV below r²SCAN's, and its conduction-band bottom 0.55 eV above r²SCAN's, whose gap is 3.82 eV with the supercell's settings. Unless it is said below, a deep level stays put while those edges move, so its depth changes by that edge's shift.", "At a charge of −1, it has 3 Ca at 2.20 to 2.25 Å and 8 O at 2.95 to 3.56 Å, where Cl had 4 Ca at 2.83 to 2.95 Å and 8 O at 3.24 to 3.43 Å (of which 1 Ca is now 3.34 Å away), and lies 0.5 Å off the site. At a charge of 0, with one unpaired electron and 93% of the atoms' spin on one O, it has 3 Ca at 2.38 to 2.51 Å and 8 O at 2.88 to 3.53 Å, where Cl had 4 Ca at 2.83 to 2.95 Å and 8 O at 3.24 to 3.43 Å (of which 1 Ca is now 3.40 Å away), and lies 0.5 Å off the site. At a charge of +1, it has 1 Cl at 1.70 Å, 4 Ca at 2.65 to 3.14 Å and 8 O at 2.99 to 3.61 Å, where Cl had 4 Ca at 2.83 to 2.95 Å and 8 O at 3.24 to 3.43 Å, and lies 0.5 Å off the site, and one Cl atom has moved 1.7 Å towards the defect's site. At a charge of +2, with one unpaired electron and 58% of the atoms' spin on one O and one Cl, it has 1 Cl at 1.59 Å, 3 Ca at 2.76 to 2.97 Å and 7 O at 2.96 to 3.62 Å, where Cl had 4 Ca at 2.83 to 2.95 Å and 8 O at 3.24 to 3.43 Å (of which 1 Ca is now 3.24 Å away and 1 O is now 3.69 Å away), and lies 0.6 Å off the site, and one Cl atom has moved 1.8 Å towards the defect's site.", "At a charge of −1 the defect can capture a hole from the valence-band top, which frees 2.58 eV. The atoms then move, by 3.6 amu^½ Å in mass-weighted distance, and give 1.29 eV to phonons, so the emission peaks at 1.29 eV. Of that relaxation, 0.36 eV is the correction for the cell's size, mostly for the ions' polarisation beyond it. The motion and its forces are only those within the cell. By the forces that set off that motion, the phonons' mean energy is 42 meV, and so the Huang–Rhys factor is 31. That makes the band 0.55 eV wide at half its height in the cold, and 0.67 eV at 300 K. The two states' parabolas cross 0.32 eV up, which is the classical barrier to capture without light. Any error in HSE06's gap passes into these energies. Stiff modes rule the phonons' mean energy, so the Huang–Rhys factor is a lower bound. The hole is taken from its band's edge, though by this method it first traps itself in this crystal, by 0.81 eV, which would lower the zero-phonon line by as much. In our tests in GaN, this method's emission peaks were 0.15 to 0.9 eV too low.", "That near the valence-band top, and at so high a charge, (+2/+1) may not lie in the gap at all, given the error of the correction for the cell's size.", "With the Fermi level at the valence-band top, the formation energy is 1.52 eV at a charge of +3. By these runs that charge is never stable, and in a larger cell the defect may not keep it.", "Cl₂ and O₂ are taken as no richer than at 1000 K and 1 bar, and all else is at 0 K. With the Fermi level less than 0.69 eV below the conduction-band bottom its energy is below zero, so it would form until it had pushed the Fermi level back.", "The level (+2/+1) lies inside r²SCAN's own valence band, and would leave the gap if it moved with that edge to HSE06's. By this method, the last hole at a charge of +2 is bound hardly more deeply, if at all, than one that traps itself in the perfect crystal, which gains 0.81 eV with its self-interaction avoided. So it may belong or pass to the host, and that charge may not be stable. Only the nearest neighbours are listed, so longer bonds may be left out. In such a compound of V, HSE06's gap may be too wide as well as too narrow, and the levels' depths err with it. The edges' error also passes into the formation energies of charged states, and of those with a shallow or localised carrier."], "on_the_method": {"known_error": "This sort of defect wasn't checked systematically, but donors' levels deeper than 0.1 eV were 0.4 eV from measured ones on average, and anion vacancies' 0.6 eV; formation energies were 0.5 eV off for Schottky and Frenkel pairs, nearly all in halides, and a like calculation of neutral oxygen vacancies was 0.8 eV off."}}, "run_times": {"this_property": ["Our DFT code, r²SCAN single point (32 atoms, 24 k-points): 44 s on 4 vCPUs (Intel Xeon).", "Our DFT code, HSE06 single point with band energies (32 atoms, 12 k-points, bands at 1 k-point): 3.4 min on 16 vCPUs (Intel Xeon).", "Our DFT code, r²SCAN single point with band energies (32 atoms, 54 k-points, bands at 4 k-points): 11 s on 16 vCPUs (Intel Xeon).", "Our DFT code, r²SCAN DFPT Γ-point phonons, permittivity and Born charges with their ground state (32 atoms, 24 k-points, further k-points of its own for the field's response): 2.1 min on 16 vCPUs (Intel Xeon).", "pydefect, finite-size charge corrections, 19 runs: 2 to 3 s each on 4 vCPUs (AMD EPYC), summing to 45 s.", "Its runs, timed or not, include those on the perfect crystal, and any on an element, but not those behind its hull of competing phases."]}}